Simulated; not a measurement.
{"formula": "CuRhO2", "space_group": "P6_3/mmc", "property": "Seebeck coefficient against doping and temperature", "of": {"carriers": "holes"}, "method": {"name": "Boltzmann equation at a constant relaxation time, on HSE06's bands with spin–orbit coupling, as our own script fitted them to its levels and r²SCAN's", "program": "The DFT code and BoltzTraP2 26.3.1", "known_error": "In our tests on 16 doped crystals with gaps under 1 eV in r²SCAN, it missed 66 measured coefficients by 20 μV/K in the median, and nine in ten by under 70. Our checks add no k-points between the lines that a note describes, so a value can occasionally be off by several times what they show, above all where many bands cross near an edge, as in a supercell."}, "notes": ["Each mass is that of one parabolic band with as many holes and the same conductivity or Seebeck coefficient.", "The values without an axis are for grains of all orientations side by side.", "While one sign of carrier conducts, the coefficient depends on how the relaxation time changes with energy, and not on its length. The second set of values has scattering in proportion to the density of states, which in doped crystals missed measurements by more, nearly always falling short, and sometimes had the wrong sign.", "Doping only moves the Fermi level in the static crystal's bands, which is crude at 10²¹ per cm³. Phonon drag and polarons are left out, and whether the crystal can be so doped or so heated isn't calculated.", "The remaining notes are on the crystal's structure and ground state.", "r²SCAN puts Cu's and Ag's filled d levels too high, so such a compound's gap is typically 0.8 to 1.5 eV too narrow, and can close."], "caution": "Some of these results are doubtful; see the notes after them.", "structure": {"cell": {"a": 3.085, "c": 11.351}, "sites": [["Cu", "2c", "1/3", "2/3", 0.25], ["Rh", "2a", 0, 0, 0], ["O", "4f", "1/3", "2/3", 0.0892]], "relaxed_in": "r²SCAN", "starting_structure": "a calculated one from the Open Quantum Materials Database"}, "values": {"net_doping_per_cm3": [1e+18, 1e+19, 1e+20, 1e+21], "seebeck_coefficient_microvolt_per_K": {"300 K": [735, 537, 340, 153], "600 K": [812, 613, 415, 220], "900 K": [850, 651, 453, 255]}, "seebeck_coefficient_with_scattering_by_density_of_states_microvolt_per_K": {"300 K": [671, 474, 286, 136], "600 K": [783, 585, 388, 200], "900 K": [831, 633, 435, 241]}, "seebeck_coefficient_by_axis_microvolt_per_K": {"a": {"300 K": [737, 538, 342, 153], "600 K": [811, 612, 414, 218], "900 K": [848, 650, 452, 254]}, "c": {"300 K": [null, null, null, null], "600 K": [null, null, null, 250], "900 K": [886, 688, 490, null]}}, "conductivity_over_relaxation_time_1e18_per_ohm_m_s": {"300 K": [0.01, 0.1, 1.0, 11], "600 K": [0.011, 0.11, 1.1, 11], "900 K": [0.011, 0.11, 1.1, 11]}, "conductivity_over_relaxation_time_by_axis_1e18_per_ohm_m_s": {"a": {"300 K": [0.015, 0.15, 1.5, 15], "600 K": [0.016, 0.16, 1.6, 16], "900 K": [0.016, 0.16, 1.6, 16]}, "c": {"300 K": [null, null, null, null], "600 K": [null, null, null, 1.2], "900 K": [0.0014, 0.014, 0.14, null]}}, "fermi_level_below_the_valence_band_top_eV": {"300 K": [-0.15, -0.09, -0.03, 0.05], "600 K": [-0.35, -0.23, -0.11, 0.02], "900 K": [-0.58, -0.4, -0.22, -0.02]}, "conductivity_mass_in_electron_masses": {"300 K": [2.7, 2.7, 2.7, 2.7], "600 K": [2.6, 2.6, 2.6, 2.5], "900 K": [2.5, 2.5, 2.5, 2.5]}, "seebeck_mass_in_electron_masses": {"300 K": [6.5, 6.5, 6.5, 6.3], "600 K": [5.9, 5.9, 5.9, 5.7], "900 K": [5.3, 5.3, 5.2, 5.1]}, "highest_power_factor_over_relaxation_time_1e10_W_per_m_K2_s": {"300 K": 25, "600 K": 53, "900 K": 74}, "doping_at_that_power_factor_per_cm3": {"300 K": 1e+21, "600 K": 1e+21, "900 K": 1e+21}, "seebeck_coefficient_at_that_power_factor_microvolt_per_K": {"300 K": 153, "600 K": 220, "900 K": 255}, "gap_of_these_bands_eV": 2.25}, "ground_state": {"method": "r²SCAN", "program": "dft", "energy_above_hull_meV_per_atom": 0, "magnetic_order": "none"}, "notes_on_the_results": {"notes": ["The bands are r²SCAN's, corrected by a fit to HSE06's own levels at 56 k-points. Near the edges the fit misses a point that is left out of it by about 19 meV, on average.", "The bands have a gap of 2.25 eV, against a gap of 0.98 eV in r²SCAN with spin–orbit coupling.", "Within 0.3 eV of their top, the valence bands have maxima at H (2 valleys) and at H (2 valleys, 0.03 eV lower). Valleys with a barrier of under 15 meV between them count as one. Where two bands cross, the interpolation can make the crossing look like a valley.", "The sums count the calculated bands' states within 1.2 eV of the band edges, with BoltzTraP2's limit on the Fermi function's argument (fd._FD_XMAX) set to 60. For the second set, our script finds the mean squared velocity at each energy in bins of 0.005 meV, on up to eight randomly shifted k-meshes.", "BoltzTraP2 interpolated the bands from 333 k-points that symmetry leaves distinct, and misses further points near the edges by about 3 meV. The crystal's lattice planes lie up to 11.4 Å apart, so each k-point near a band edge was put on a line of 16 across the zone, at right angles to those planes. As a check, the sums were repeated with lines of half as many, and with a Fourier series that is smoother from one line to the next, each time with other random shifts. That changes the given tables of Seebeck coefficients and conductivities by 5% or less, with a coefficient's size taken as at least 86 μV/K and at most 500. Any that it changes by over 5%, or doesn't give, is null, as is an axis's coefficient wherever its conductivity is. So is any mass or power factor that rests on one, or itself changes by over 10%, or whose best doping isn't settled.", "The highest power factor is sought among the dopings of 10¹⁷ to 10²¹ per cm³ that give the coefficient the carriers' own sign, and leave the Fermi level within 0.5 eV of the gap. At 300, 600 and 900 K it is still rising at one of those limits."]}, "run_times": {"this_property": ["r²SCAN+SOC single point with band energies, 2 runs (8 atoms, 128 k-points): 10 s (bands at 57 k-points) and 16 s (bands at 98 k-points) on 16 vCPUs (Intel Xeon).", "r²SCAN+SOC single point with band energies, 2 runs (8 atoms, 128 k-points): 11 s (bands at 12 k-points) and 12 s (bands at 11 k-points) on 4 vCPUs (Intel Xeon).", "Gaussian-process model of a hybrid's correction to the bands, 4 runs: 1 to 2 s each on 4 vCPUs (AMD EPYC), summing to 7 s.", "HSE06+SOC single point with band energies, 3 runs (8 atoms, 54 k-points, light settings): from 52 s (bands at 13 k-points) to 64 s (bands at 18 k-points) on 16 vCPUs (Intel Xeon), summing to 2.9 min.", "r²SCAN+SOC single point with band energies, 2 runs (8 atoms, 128 k-points): 36 s (bands at 108 k-points) and 43 s (bands at 109 k-points) on 16 vCPUs (Intel Xeon).", "BoltzTraP2, band interpolation and Boltzmann transport, 3 runs (8 atoms, 7 bands): from 21 s (185 irreducible k-points) to 29 s (333 irreducible k-points) on 4 vCPUs (AMD EPYC), summing to 74 s.", "BoltzTraP2, band interpolation and search for valleys (8 atoms, 7 bands, 122 irreducible k-points): 4 s on 4 vCPUs (AMD EPYC).", "Together these used 82 vCPU-minutes."]}}